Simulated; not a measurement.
{"formula": "HfNb2Fe9", "space_group": "R-3m", "property": "magnetic moments under pressure", "method": {"name": "r²SCAN, from cells of slightly less and more volume with the shape and atoms relaxed, at 0 K", "program": "dft", "known_error": "In our tests of r²SCAN on three strongly magnetic metals, the net moment's fall with pressure was within 12% of the measured one in two of them, but three times too small in YFe₂, and in 29 crystals whose d ln m/d ln V was 1 or more, another meta-GGA found no magnetic order in half, and typically differed by a factor of two in the rest."}, "notes": ["The values leave out spin–orbit coupling.", "The remaining notes are on the crystal's structure and ground state.", "r²SCAN puts the magnetic metals Cr, Fe and Co too low in energy beside many of their compounds, so one that has been made can seem unstable, most of all where that element is among its competing phases.", "r²SCAN can give a metal moments that are too large, or that the real one lacks, and can choose the wrong order."], "values": {"log_moment_slope_with_log_volume": 1.13, "hydrostatic_bulk_modulus_GPa": 168}, "structure": {"cell": {"a": 4.878, "c": 23.625}, "sites": [["Hf", "3a", 0, 0, 0], ["Nb", "6c", 0, 0, 0.1426], ["Fe", "3b", 0, 0, 0.5], ["Fe", "6c", 0, 0, 0.333], ["Fe", "18h", 0.1657, 0.8343, 0.2486]], "relaxed_in": "r²SCAN", "starting_structure": "a calculated one from the Alexandria database"}, "ground_state": {"method": "r²SCAN", "program": "dft", "energy_above_hull_meV_per_atom": 41, "magnetic_order": "ferrimagnetic"}, "notes_on_the_results": {"notes": ["With 2% less and more volume (steps of 0.02 in ln V), and the shape and atoms relaxed, in the same magnetic order, the pressure changes by +3.51 and −3.20 GPa, which is a bulk modulus of 168 GPa. Each 1% of volume changes a by 0.32% and c by 0.36%.", "The integral of the spin density's size, which is 2.21 μB per atom, changes by −2.25% when squeezed and by +2.26% when stretched, so d ln m/d ln V is 1.13. The net moment changes by −0.260 and +0.238 μB per formula unit."]}, "run_times": {"this_property": ["r²SCAN relaxation in a fixed cell, 5 runs (12 atoms, 500 k-points, spin-polarised): from 17 s (1 step) to 76 s (3 steps) on 16 vCPUs (Intel Xeon), summing to 3.4 min."]}}